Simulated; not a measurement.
{"film": "amorphous InGaZnO₄ of low density (5.24 g/cm³)", "defect": "one N in place of an O", "series": "N atoms in place of O in amorphous InGaZnO₄ of low density (5.24 g/cm³), from site to site", "method": "Plane-wave PAW DFT in our DFT code, at the one k-point (¼, ¼, ¼) and at the film's own fixed lattice. r²SCAN found the structures, with the middle of a smooth cutoff at 330 eV in the searches and then at 540 eV. HSE06, DD-PBE0 and HISS are single points at those structures, at 510 eV. DD-PBE0 has 1/ε∞ = 0.307 of exact exchange, by the film's calculated ε∞, and HISS is a double range-separated hybrid. An even number of electrons was relaxed without spin, and then tested for a lower magnetic state in r²SCAN, but not in the hybrids. \"HSE06, relaxed\" is no single point, but has each structure converged again in HSE06. At each charge DFT relaxed starting structures about the site. Where a first round of those gave a form of the wanted sort, with an even number of electrons, a learned potential proposed more. The lowest form of that sort was taken, which needn't be the lowest in the cell. Where hops were searched, it then settled, step by step, into any lower minimum that it reaches with its charge kept, either over less than 0.2 eV or, if that minimum is no hop away, by a way no higher than its lowest hop. The film wasn't annealed about it. At −1 it's the ion N³⁻ at the chosen O's site, or within 2.5 Å of it. At 0 that N has one hole, and at +1 it's bonded to a neighbouring O, wherever the two then lie. A lone N with two holes, or one that is bonded to several O, wasn't searched. A single hole counts as trapped if two atoms have at least 0.45 of its spin in r²SCAN, by Hirshfeld's moments. r²SCAN tends to spread a hole, and to distort the film too little about it. It may find none where a hybrid would, and the hybrids' single points may bind one too weakly. That, or a missed form, would make the correlation energy U too low. A formation energy has the Fermi level at the same method's conduction edge, counts N from ½N₂ and O from ½O₂ at rest, and has Kumagai and Oba's correction for a charge's images. A level (q/q′) is the Fermi level at which those charges' lowest forms tie. Unless they say otherwise, levels are counted from the same method's conduction edge in the perfect cell, with its atoms at rest, so a positive one is in the band. The valence edge is that cell's highest filled level, and a level under it means that the holes would rather be in the band. Two charges' forms may lie at different places, and what is calculated from both then includes the energy of that move. The edges are from a 2×2×2 mesh through Γ. Electrons that spread over more than a quarter of the atoms are the band's, and give no value. Atoms' charges and spins, lengths and harmonic wavenumbers are r²SCAN's, the last with all but the defect's own atoms held. A free energy adds the ideal gases, those atoms' modes and an O₂'s spin states, less the chosen O's three modes for each O of the film that those atoms include or replace, and no other change in the film's vibrations or edges. To see whether the glass itself had relaxed, each of r²SCAN's forms was undone and relaxed, which can miss a gain. A form one hop away wasn't, and may include one. It's the end of a hop that was recorded, and others may end lower. In, Ga and Zn count as bonded to O, F or N within 2.65, 2.35 and 2.5 Å, and to Cl within 0.35 more. Two anions are bonded within 2.1 Å, or 2.3 with Cl. A metal's count of O leaves out an added O₂. Its bond to O is broken or made if it passes that length by 0.15 Å on both sides. Coordinates are in Å from the middle of the defect's anions, or from the O that has most of a lone hole, as are a form's distances to the chosen site and to other forms. The film's change leaves out any atom that is added or taken out, with its bonds.", "film's_making": "The film is modelled by 8 cubic, periodic and stoichiometric cells of 168 atoms, with no surface and no hydrogen of their own. A learned potential cooled each from a melt, at 10 K/ps from 1,900 to 700 K, in a swollen box that it then released, which left it less dense, with wider voids. r²SCAN relaxed the cells to zero pressure, though a cube keeps a shear stress of about 1 GPa, and aged them: it put a vacancy (neutral, and +2) or a proton at each O, or a hydride beside each metal atom, relaxed, undid that and relaxed again, and kept any form that was over 0.04 eV lower with no O–O or metal–metal bond. A wider search can still find lower ones. A sputtered or ALD film isn't made so, and its structure may differ.", "known_errors": "At 30 sites of ten such defects in three compositions, r²SCAN's search was repeated with up to twice the starts and other random shakes. Of their 55 forms, 51 kept their energy within 0.05 eV. The other four differed by 0.3 to 0.5 eV (20 to 35% of r²SCAN's mean gap), two each way, so a search can miss a lower form. In cells four times as large, relaxed again in r²SCAN at the lower cutoff and with no new search, 55 formation energies moved by 0.13 eV, and 39 levels by 0.12 (root mean squares; both about 9% of that gap). Those of charged added O, of two holes and of two trapped electrons moved by up to 0.5. At the same structures, 16 r²SCAN levels differed in VASP by 0.04 eV, and 47 formation energies by 0.08 (root mean squares; 3 and 6% of that gap). From each method's conduction edge, 27 two-electron levels of added O, and of N, F or Cl in an O's place, lay on average 0.60 eV higher in r²SCAN than in the RPA with G₀W₀'s edge, and 0.42 higher in HSE06 (20 and 14% of G₀W₀'s gap). DD-PBE0's and HISS's differed from the RPA's by 2 and 4% of it (root mean squares).", "lab_check": "No energy or level of this defect in an amorphous film was compared with a measurement, so those and their trends with composition are unchecked. In crystals, the enthalpies of making Zn₃N₂, GaN and InN from their metals' oxides and N₂, with O₂ given off, were compared with measured ones, at 298 K and with r²SCAN's harmonic modes. HSE06's were 8% too low (0.39 eV for each N; a root mean square), which misses our bar of 0.2 eV, DD-PBE0's 8%, r²SCAN's 6% and HISS's 3%. HSE06's changes between metals were off by 22% of the measured changes, within our bar of 50%. In crystalline ZnO, the (0/−1) level's depth under the conduction edge was compared with a measured optical threshold. HSE06's was 45% too shallow (0.95 eV), which misses our bar of 0.3 eV, r²SCAN's 72%, DD-PBE0's 30% and HISS's 27%, though a threshold can overstate a level's depth. There HSE06 puts most of the neutral form's hole on N, as is observed. The level's change between oxides is unchecked. HSE06's gap of amorphous InGaZnO₄ is 21% under measured ones, and DD-PBE0's and HISS's are 8 to 9% over.", "cell": {"atoms": "In24 Ga24 Zn24 O96", "side_Å": 13.43, "film's_density_g/cm³": 5.24}, "site": "cell 1, site 167 (InGaZn), an O that was chosen at random, apart from its cell's others", "that_O_in_the_perfect_film": {"its_metals_(and_how_many_O_each_has)": "Ga at 1.91 Å (4 O), Zn at 1.95 Å (4 O), In at 2.17 Å (5 O)", "Bader_charge_e": -1.29, "electron's_potential_energy_over_the_mean_at_O_eV": -0.35, "atoms_within_3.5_Å_of_it_xyz": "O 0.00 0.00 0.00; Ga -0.48 1.74 0.61; Zn 1.41 -0.74 1.14; In -1.55 -1.00 -1.14; O -1.27 2.18 -1.01; Zn -1.57 -0.66 2.18; O -1.67 1.29 1.91; O 1.66 0.91 2.28; O -2.31 -1.92 0.73; In 0.11 1.79 -2.56; O -0.95 -0.09 -2.98; O 0.14 -1.28 2.87; O 2.68 -2.06 0.63; O 0.44 3.31 1.04"}, "cell's_gap_eV": {"r²SCAN": 1.5, "HSE06": 2.66, "DD-PBE0": 3.92, "HISS": 3.55, "HSE06, relaxed": 2.73}, "calculated_static_permittivity_in_the_correction": 10.0, "charges": [{"charge": "+1", "starting_structures": "33, of which 1 shared their charge with a band, or had no bond to hold it", "it_is": "N bonded to an O", "bonds": ["O–N at 1.505 Å"], "its_anions": [{"atom": "O", "its_metals_(and_how_many_O_each_has)": "Ga at 1.87 Å (4 O), In at 2.18 Å (5 O)", "Bader_charge_e": -0.91}, {"atom": "N", "its_metals_(and_how_many_O_each_has)": "Zn at 1.92 Å (2 O), In at 2.10 Å (4 O), Zn at 2.11 Å (4 O)", "Bader_charge_e": -0.85}], "from_the_chosen_site_Å": 0.47, "film's_change": {"furthest_move": "O by 1.79 Å", "move_over_0.5_Å": "1 O, 2 Ga and 1 Zn", "bonds_broken": "1 Ga–O and 1 Zn–O", "bonds_made": "1 Ga–O"}, "atoms_within_3.5_Å_xyz": "O 0.18 0.69 -0.23; N -0.18 -0.69 0.23; Ga 0.16 1.58 1.41; Zn 1.33 -1.55 1.06; In -1.45 -1.63 -1.15; Zn -1.36 -0.95 1.95; In 0.50 1.20 -2.33; O -1.34 1.05 2.26; O -0.72 -0.51 -2.85; O 1.59 0.85 2.43; O 0.34 -1.66 2.92", "its_own_atoms'_wavenumbers_cm⁻¹": [822, 662, 605, 445, 344, 196], "highest_filled_Kohn–Sham_level,_where_it's_over_the_valence_edge_and_lies_at_the_defect,_from_the_conduction_edge_eV": {"HSE06": -2.51, "DD-PBE0": -3.75, "HISS": -3.38, "HSE06, relaxed": -2.42}, "formation_energy_eV": {"r²SCAN": 6.14, "HSE06": 6.25, "DD-PBE0": 6.82, "HISS": 6.86, "HSE06, relaxed": 6.26}, "of_which_the_images'_correction_in_r²SCAN_eV": 0.12, "to_add_for_a_free_energy_eV": {"against": "1 bar of N₂ and 0.2 bar of O₂", "100 °C": -0.04}}, {"charge": "0", "starting_structures": "7, of which 1 shared their charge with a band, or had no bond to hold it", "its_anions": [{"atom": "N", "its_metals_(and_how_many_O_each_has)": "Zn at 1.96 Å (3 O), Ga at 1.96 Å (3 O), In at 2.19 Å (4 O)", "Bader_charge_e": -1.14, "spin": 0.78}], "atoms_with_at_least_0.1_of_the_hole's_spin": [{"atom": "N", "its_metals_(and_how_many_O_each_has)": "Zn at 1.96 Å (3 O), Ga at 1.96 Å (3 O), In at 2.19 Å (4 O)", "Bader_charge_e": -1.14, "spin": 0.78, "is_the_defect's_own_atom": true}], "from_the_chosen_site_Å": 0.06, "film's_change": {"furthest_move": "O by 0.11 Å"}, "atoms_within_3.5_Å_xyz": "N 0.00 0.00 0.00; Zn 1.44 -0.72 1.12; Ga -0.47 1.83 0.53; In -1.57 -0.98 -1.18; Zn -1.57 -0.63 2.14; O -1.66 1.32 1.83; O -1.24 2.32 -1.08; O 1.75 0.92 2.30; O -2.33 -1.91 0.72; O 0.14 -1.23 2.86; O -0.96 -0.03 -3.02; In 0.10 1.86 -2.64; O 2.73 -2.02 0.61", "formation_energy_eV": {"r²SCAN": 4.37, "HSE06": 4.44, "DD-PBE0": 4.44, "HISS": 4.48, "HSE06, relaxed": 4.43}}, {"charge": "−1", "starting_structures": "25", "it_is": "a nitride ion", "its_anions": [{"atom": "N", "its_metals_(and_how_many_O_each_has)": "Ga at 1.91 Å (3 O), Zn at 1.92 Å (2 O), In at 2.16 Å (4 O), In at 2.46 Å (5 O)", "Bader_charge_e": -1.53}], "from_the_chosen_site_Å": 0.42, "film's_change": {"furthest_move": "Zn by 0.43 Å", "bonds_broken": "1 Zn–O"}, "atoms_within_3.5_Å_xyz": "N 0.00 0.00 0.00; Ga -0.64 1.57 0.88; Zn 1.36 -0.76 1.11; In -1.61 -1.20 -0.79; In 0.04 1.40 -2.02; O -1.41 2.26 -0.68; O -1.11 -0.34 -2.73; O -1.82 1.08 2.19; O 1.65 0.61 2.60; Zn -1.72 -0.85 2.52; O 0.34 3.07 1.46; O 1.53 0.35 -3.05; O -2.46 -2.15 1.10", "its_own_atoms'_wavenumbers_cm⁻¹": [641, 587, 337], "highest_filled_Kohn–Sham_level,_where_it's_over_the_valence_edge_and_lies_at_the_defect,_from_the_conduction_edge_eV": {"HSE06": -2.11, "DD-PBE0": -3.29, "HISS": -2.86, "HSE06, relaxed": -2.15}, "formation_energy_eV": {"r²SCAN": 3.59, "HSE06": 3.31, "DD-PBE0": 2.85, "HISS": 3.14, "HSE06, relaxed": 3.29}, "of_which_the_images'_correction_in_r²SCAN_eV": 0.14, "to_add_for_a_free_energy_eV": {"against": "1 bar of N₂ and 0.2 bar of O₂"}}], "between_the_charges'_forms_in_r²SCAN_Å": {"+1 and 0": 0.5, "+1 and −1": 0.5, "0 and −1": 0.5}, "levels_from_the_conduction_edge_eV": {"(+1/−1)": {"r²SCAN": -1.28, "HSE06": -1.47, "DD-PBE0": -1.99, "HISS": -1.86, "HSE06, relaxed": -1.49}, "(+1/0)": {"r²SCAN": -1.77, "HSE06": -1.81, "DD-PBE0": -2.38, "HISS": -2.38, "HSE06, relaxed": -1.83}, "(0/−1)": {"r²SCAN": -0.78, "HSE06": -1.12, "DD-PBE0": -1.59, "HISS": -1.35, "HSE06, relaxed": -1.15}}, "those_levels_over_the_valence_edge_eV": {"(+1/−1)": {"r²SCAN": 0.23, "HSE06": 1.2, "DD-PBE0": 1.93, "HISS": 1.69, "HSE06, relaxed": 1.24}, "(+1/0)": {"r²SCAN": -0.26, "HSE06": 0.85, "DD-PBE0": 1.54, "HISS": 1.17, "HSE06, relaxed": 0.9}, "(0/−1)": {"r²SCAN": 0.72, "HSE06": 1.54, "DD-PBE0": 2.33, "HISS": 2.2, "HSE06, relaxed": 1.58}}, "correlation_energy_U,_the_second_electron's_level_less_the_first's_eV": {"r²SCAN": 0.98, "HSE06": 0.69, "DD-PBE0": 0.79, "HISS": 1.03, "HSE06, relaxed": 0.68}, "stablest_of_these_charges_at_the_conduction_edge,_before_any_hop": {"r²SCAN": "−1", "HSE06": "−1", "DD-PBE0": "−1", "HISS": "−1", "HSE06, relaxed": "−1"}, "those_methods_agree_on_it": true, "formation_energy_of_this_site's_bare_vacancy,_before_any_settling_elsewhere,_by_charge_eV": {"+2": {"r²SCAN": 4.44, "HSE06": 4.71, "DD-PBE0": 5.79, "HISS": 5.7, "HSE06, relaxed": 4.76}, "0": {"r²SCAN": 3.91, "HSE06": 3.7, "DD-PBE0": 3.83, "HISS": 4.14, "HSE06, relaxed": 3.69}}, "energy_of_filling_it_from_½N₂,_with_electrons_at_the_conduction_edge_eV": {"from charge 0 to −1": {"r²SCAN": -0.32, "HSE06": -0.39, "DD-PBE0": -0.98, "HISS": -1.0, "HSE06, relaxed": -0.4}, "from charge +2 to −1": {"r²SCAN": -0.85, "HSE06": -1.39, "DD-PBE0": -2.94, "HISS": -2.56, "HSE06, relaxed": -1.47}}, "repeats": [{"method": "Exact exchange with RPA correlation in our DFT code, on r²SCAN's orbitals, with a screening cutoff of 200 eV and at the same k-point and structures. The program warns of so coarse a mesh, but in one InGaZnO₄ cell a 2×2×2 one moved a level and two barriers of vacancies or H by under 0.01 eV (about 1% of a barrier). The gap and the edge are G₀W₀'s, on r²SCAN, with a 2×2×2 mesh and a screening cutoff of 100 eV, and the images' correction is r²SCAN's.", "cell's_gap_eV": 3.25, "level_(+1/−1)_from_the_conduction_edge_eV": -1.93}], "notes": ["In r²SCAN the level (+1/0) is under the valence edge, so that charge's holes would rather be in the band."], "note_on_the_runs": "A run of rough relaxations has up to four, with the time of all and the steps of the longest.", "run_times": ["rough r²SCAN relaxations of a search, in our DFT code, 32 runs (168 atoms): 99 to 1,596 s each on 4 vCPUs (AMD EPYC, Intel Xeon).", "relaxations with a learned potential, and not DFT, 2 runs (168 atoms): 7 s each on one shared H100.", "r²SCAN relaxation and single point, in our DFT code, 3 runs (168 atoms): 371 to 1,043 s each on 8 vCPUs (AMD EPYC 9755, Intel Xeon).", "single points in HSE06, DD-PBE0, HISS, with the search for lower states, in our DFT code, 3 runs (168 atoms): 43 to 91 s each on one H100.", "HSE06 relaxation and single point, in our DFT code, 4 runs (168 atoms): 22 to 46 s each on one H100.", "r²SCAN force constants by finite differences, in our DFT code, 3 runs (168 atoms): 298 to 894 s each on 8 vCPUs (AMD EPYC, AMD EPYC 9755, Intel Xeon).", "the molecule N₂ in each method, with its modes, in our DFT code (2 atoms): 323 s on 8 vCPUs (Intel Xeon).", "the molecule O₂ in each method, in our DFT code (2 atoms): 46 s on one H200.", "single point with r²SCAN, then GW, in our DFT code (168 atoms): 46 s on one H100.", "single point with r²SCAN, then the RPA, in our DFT code, 2 runs (168 atoms): 343 to 349 s each on one H100.", "rough r²SCAN relaxations of a search, in our DFT code (168 atoms): 51 s on 8 vCPUs (AMD EPYC).", "r²SCAN relaxation and single point, in our DFT code (168 atoms): 16 s on one H200.", "single points in HSE06, DD-PBE0, HISS, with the search for lower states, in our DFT code (168 atoms): 54 s on one H200.", "single points in r²SCAN, HSE06, DD-PBE0, HISS, with the search for lower states, in our DFT code (168 atoms): 133 s on one H200.", "single points in HSE06, with the search for lower states, in our DFT code (168 atoms): 43 s on one H200."]}